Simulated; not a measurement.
{"formula": "PuGa", "space_group": "Immm", "property": "Bader charges", "method": {"name": "r²SCAN, with Bader's analysis of the density", "program": "our DFT code", "known_error": "In our tests on over 100 crystals, our DFT code's and VASP's mean charges of an element differed by 0.01 e in the median, and by about 0.3 e at most, in perchlorates, where our DFT code's match a calculation with all the electrons."}, "notes": ["Sites are numbered by element in the order of the structure's list, and are given only where an element's atoms differ by 0.05 e or more.", "A Bader charge is not an oxidation state: in a salt it's usually smaller, and in an alloy it also counts how the atoms share the space.", "Our own script averages the atoms' charges, and gives any maximum of the density on a bond between two like atoms of a non-metal or metalloid to those atoms.", "Electrons between the atoms, as in an electride, count as an atom's unless the density has a maximum there.", "The values leave out spin–orbit coupling.", "The remaining notes are on the crystal's structure and ground state.", "A partly filled 5f shell has several states in r²SCAN, and a calculation can end in one that is up to 0.1 eV per atom above the lowest, with another gap and another ranking of the magnetic orders. In our tests, r²SCAN's volumes for metals with moments on plutonium ran from 6% too small to 10% too large. An order of the 5f electrons can distort a crystal far more here than it really does: in our tests it strained a cubic one by 3.5%.", "The ground state's moments on plutonium are the spins alone, without the orbital moments that spin–orbit coupling brings. The real moments on plutonium, and their order, may be quite different, and in many such metals they vanish.", "DFT can miss strong correlation in the 5f bands of plutonium, so the real states at the Fermi level may be quite different.", "r²SCAN can give a metal moments that are too large, or that the real one lacks, and can choose the wrong order."], "caution": "The crystal's structure or ground state is in some doubt; see the notes after the results.", "values": {"mean_charges_e": {"Pu": 0.86, "Ga": -0.86}, "charges_of_unlike_sites_e": {"Pu1": 0.82, "Pu2": 0.9}, "mean_basin_volumes_Å3": {"Pu": 22.8, "Ga": 21.7}}, "structure": {"cell": {"a": 6.341, "b": 6.755, "c": 8.311}, "sites": [["Pu", "4i", 0, 0, 0.1943], ["Pu", "4j", 0.5, 0, 0.2373], ["Ga", "8n", 0.2892, 0.3049, 0]], "relaxed_in": "r²SCAN", "starting_structure": "a measured one from the Crystallography Open Database"}, "ground_state": {"method": "r²SCAN", "program": "our DFT code", "energy_above_hull_meV_per_atom": 0, "magnetic_order": "ferromagnetic", "kind_of_order_is_decided_in_this_method": false}, "notes_on_the_results": {"notes": ["The remaining notes are on the crystal's structure and ground state.", "The crystal's relaxation began in space group I4/mmm with 8 atoms in the primitive cell, and didn't keep that symmetry.", "The magnetic order is undecided, since the lowest states are too close to rank with confidence."]}, "run_times": {"this_property": ["Our DFT code, r²SCAN single point with Bader charges (16 atoms, 256 k-points, spin-polarised): 3.4 min on 16 vCPUs (AMD EPYC)."]}}